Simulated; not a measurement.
{"formula": "CaCuCrTe3", "space_group": "P2_1/m", "property": "Bader charges", "method": {"name": "r²SCAN+rVV10, with Bader's analysis of the density", "program": "our DFT code", "known_error": "In our tests on over 100 crystals, our DFT code's and VASP's mean charges of an element differed by 0.01 e in the median, and by about 0.3 e at most, in perchlorates, where our DFT code's match a calculation with all the electrons."}, "notes": ["Sites are numbered by element in the order of the structure's list, and are given only where an element's atoms differ by 0.05 e or more.", "A Bader charge is not an oxidation state: in a salt it's usually smaller, and in an alloy it also counts how the atoms share the space.", "Our own script averages the atoms' charges, and gives any maximum of the density on a bond between two like atoms of a non-metal or metalloid to those atoms.", "The values leave out spin–orbit coupling.", "The remaining notes are on the crystal's structure and ground state.", "r²SCAN+rVV10 can choose the wrong magnetic order, or give one to a crystal that really has none."], "caution": "The crystal's structure or ground state is in some doubt; see the notes after the results.", "values": {"mean_charges_e": {"Ca": 1.46, "Cu": 0.09, "Cr": 1.05, "Te": -0.87}, "charges_of_unlike_sites_e": {"Te1": -0.94, "Te2": -0.88, "Te3": -0.78}, "mean_basin_volumes_Å3": {"Ca": 14.6, "Cu": 14.4, "Cr": 12.3, "Te": 36.2}}, "structure": {"cell": {"a": 8.118, "b": 4.096, "c": 9.228, "beta": 102.27}, "sites": [["Ca", "2e", 0.1818, 0.25, 0.2639], ["Cu", "2e", 0.0669, 0.25, 0.5747], ["Cr", "2e", 0.6646, 0.25, 0.1582], ["Te", "2e", 0.1134, 0.25, 0.8689], ["Te", "2e", 0.567, 0.25, 0.8546], ["Te", "2e", 0.7389, 0.25, 0.4662]], "relaxed_in": "r²SCAN+rVV10", "starting_structure": "a calculated one from the Open Quantum Materials Database"}, "ground_state": {"method": "r²SCAN+rVV10", "program": "our DFT code", "energy_above_hull_meV_per_atom": 75, "magnetic_order": "antiferromagnetic"}, "notes_on_the_results": {"notes": ["The remaining notes are on the crystal's structure and ground state.", "Calculated moments can open a gap as narrow as this crystal's in one that is really a metal, as r²SCAN's do in TaSe₂, though a real gap may also be wider."]}, "run_times": {"this_property": ["Our DFT code, r²SCAN+rVV10 single point with Bader charges (24 atoms, 144 k-points, spin-polarised): 2.4 min on 16 vCPUs (AMD EPYC)."]}}